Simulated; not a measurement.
{"formula": "Ir4Ga3Al", "space_group": "P4/mmm", "property": "Mössbauer parameters", "of": {"nucleus": "193Ir"}, "method": {"name": "r²SCAN", "program": "dft", "known_error": "These runs use's own PAW data, which differ from the ground state's."}, "notes": ["Spin–orbit coupling is left out, which can move the gradients at and beside Ir. In our tests it moved some heavy elements' by next to nothing, and Bi's in Bi₂Se₃ by over half."], "caution": "Some of these results are doubtful; see the notes after them.", "structure": {"cell": {"a": 3.016, "c": 12.086}, "sites": [["Ir", "2g", 0, 0, 0.1261], ["Ir", "2g", 0, 0, 0.377], ["Ga", "1c", 0.5, 0.5, 0], ["Ga", "2h", 0.5, 0.5, 0.2511], ["Al", "1d", 0.5, 0.5, 0.5]], "relaxed_in": "r²SCAN", "starting_structure": "a calculated one from the Alexandria database"}, "values": {"sites": {"Ir1": {"isomer_shift_mm_per_s": -1.3, "quadrupole_splitting_mm_per_s": 0.15, "Vzz_1e21_V_per_m2": 0.99, "asymmetry": 0, "Vzz_axis": "along c"}, "Ir2": {"isomer_shift_mm_per_s": -0.92, "quadrupole_splitting_mm_per_s": -0.08, "Vzz_1e21_V_per_m2": -0.51, "asymmetry": 0, "Vzz_axis": "along c"}}, "mean_isomer_shift_mm_per_s": -1.11}, "ground_state": {"method": "r²SCAN", "program": "dft", "energy_above_hull_meV_per_atom": 11, "magnetic_order": "none"}, "notes_on_the_results": {"notes": ["The parameters are for atoms at rest. Velocities are for the γ ray of 73 keV. The splitting has the sign of eQVzz, for the ground level's tabulated quadrupole moment Q of +751 mb (Stone, IAEA, INDC(NDS)-0833, 2021). A site's number counts its element's sites in the structure's order.", "At Ir1, a coarser mesh of k-points changes the quadrupole splitting by 0.02 mm/s.", "At Ir2, a coarser mesh of k-points changes the quadrupole splitting by 0.01 mm/s.", "By Löwdin's projections in the DFT code, Ir1's d orbitals hold 8.15 electrons, and dxy + dx²−y² − (dxz + dyz)/2 − dz² is 0.00, with z along the axis of Vzz; Ir2's d orbitals hold 8.17 electrons, and dxy + dx²−y² − (dxz + dyz)/2 − dz² is 0.00, with z along the axis of Vzz. These counts move charge from anions to cations, so they compare only between sites with like neighbours, and to about 0.03 electron. A positive imbalance makes Vzz more positive, but uneven p orbitals, which aren't counted, often outweigh it.", "The isomer shift is against Ir metal, from the density at the nucleus by a straight line that is fitted to the measured shifts of 7 sites. So few sites make the known error itself unsure, and five of them are complex ions, which we calculated in salts of our own choice."]}, "run_times": {"this_property": ["r²SCAN single point with electric field gradients (8 atoms, 3,610 k-points): 63 s on 4 vCPUs (Intel Xeon).", "r²SCAN single point with electric field gradients on a coarser k-mesh as a check (8 atoms, 1,734 k-points): 41 s on 4 vCPUs (Intel Xeon).", "r²SCAN single point (8 atoms, 768 k-points): 18 s on 4 vCPUs (AMD EPYC).", "Together these used 8.1 vCPU-minutes."]}}